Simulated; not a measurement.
{"formula": "YPO4", "space_group": "I4_1/amd", "property": "relaxed structure and ground state", "method": {"name": "r²SCAN+D3", "program": "dft", "in_general": "The crystal is relaxed with density functional theory in a plane-wave PAW code, using r²SCAN+D3, with spin. That is r²SCAN, a meta-GGA functional, with the D3(BJ) correction for dispersion forces. DFT starts from a learned potential's guess (PET-MAD or PET-OMat) where that lies near the starting structure, and from the starting structure too where the guess goes far. A few collinear magnetic orders are tried wherever a moment survives, and the relaxation keeps the starting symmetry unless such an order lowers it. All this is at 0 K, for perfectly ordered crystals, without zero-point energy, spin–orbit coupling or a Hubbard U. D3 adds an attraction between pairs of atoms, whose strength goes by their elements and their numbers of neighbours. It is used with Becke–Johnson damping and without its three-body term. D4 has one, but its pair terms differ too, since they depend on charges and have other fitted numbers. In the binding between layers, chains or molecules, that difference outweighed the triples in about half of 38 crystals that we compared. For some elements the pairs' strength can change abruptly with the number of neighbours, which put steps of up to 75 meV per atom in the energies of their measured crystals as we scaled the cells. Such steps turned up with Cr, Mn, Fe, Co, Ni, Ge, Mo, Tc, Ru, Pd, In, Sn, W, Re, Tl and Pb, though seldom with some of them."}, "structure": {"origin_choice": 2, "cell": {"a": 6.879, "c": 6.017}, "sites": [["Y", "4a", 0, 0.75, 0.125], ["P", "4b", 0, 0.25, 0.375], ["O", "16h", 0, 0.0749, 0.2157]], "relaxed_in": "r²SCAN+D3", "starting_structure": "a measured one from the Crystallography Open Database", "before_relaxation": {"space_group": "I4_1/amd", "origin_choice": 2, "cell": {"a": 6.882, "c": 6.018}, "sites": [["Y", "4a", 0, 0.75, 0.125], ["P", "4b", 0, 0.25, 0.375], ["O", "16h", 0, 0.0749, 0.2147]]}}, "values": {"volume_Å3_per_atom": 11.86, "density_g_per_cm3": 4.29, "formation_energy_eV_per_atom": -3.341, "band_gap_eV": 6.63, "least_direct_gap_eV": 6.84, "magnetic_order": "none"}, "measured": ["Measured at an unlisted temperature: a = 6.882 Å and c = 6.018 Å (Milligan et al., Inorganica Chimica Acta 60, 39, 1982; COD 1530427). The relaxed volume is 0.1% smaller. In the measured cell, the relaxed fractional coordinates put every atom within 0.01 Å of its measured place."], "notes_on_the_results": {"notes": ["Relaxed YPO₄: space group I4_1/amd, 12 atoms in the primitive cell, 11.86 Å³ per atom, 4.29 g/cm³", "Neighbours: Y has 8 O (4 at 2.30 and 4 at 2.38 Å) [distorted YO₈ triangular dodecahedron]. P has 4 O at 1.54 Å. O has 1 P at 1.54 Å and 2 Y at 2.30 and 2.38 Å. The shortest Y–Y distance is 3.75 Å.", "Formation energy: −3.341 eV per atom, from hcp Y (space group P6_3/mmc, ferromagnetic in r²SCAN+D3, unlike the real metal; the moments lower it by about 40 meV per atom), black P (space group Cmce; measured enthalpies usually start from red P or else from white P, which lies higher) and O₂ molecules.", "Magnetism: no moments survive from a start with parallel spins.", "Band gap (r²SCAN+D3): 6.63 eV, indirect, from Γ to a point near k = (0.36, 0.36, 0). The least direct gap is 6.84 eV, at a point near k = (0.19, 0.19, 0). Here k is in the reciprocal axes of the conventional cell."]}, "run_times": {"this_calculation": ["r²SCAN+D3 single point, 2 runs (12 atoms): 5 s (4×4×4 k-mesh, spin-polarised) and 5 s (256 k-points) on 4 vCPUs (AMD EPYC).", "r²SCAN+D3 relaxation (12 atoms, 4×4×4 k-mesh, 6 steps): 5 s on 4 vCPUs (AMD EPYC).", "r²SCAN+D3 single point with band energies, 3 runs (12 atoms, 4×4×4 k-mesh): from 4 s (bands at 10 k-points) to 6 s (bands at 31 k-points) on 4 vCPUs (AMD EPYC), summing to 15 s.", "s-dftd3, D3 dispersion energies at several volumes (12 atoms): 1 s on 4 vCPUs (AMD EPYC).", "Together these used 2.1 vCPU-minutes."]}}